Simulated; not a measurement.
{"formula": "Bi2Te2Se", "space_group": "R-3m", "property": "point defect", "of": {"defect": "interstitial H"}, "method": {"name": "HSE06 supercell at one k-point, with the atoms held where r²SCAN+rVV10 left them after a search in PBEsol, and corrected for its size", "program": "VASP 6.6.1, with our DFT code for the band gap and the permittivities, and pydefect 0.10.1 for the correction", "known_error": "Hydrogen's levels were 0.09 eV from measured ones on average in eight semiconductors."}, "notes": ["Charges from +1 to −1 were calculated, in a supercell of 50 atoms whose images lie 11.4 Å apart. There, at one mean-value k-point, away from Γ, VASP relaxed twelve defect structures with PBEsol, and then, with r²SCAN+rVV10, the best at each charge that the defect held. A relaxation stops, often at its first step in the second functional, once it is predicted to gain under 4 meV more in the first or 8 meV in the second, and that gain is counted. One that runs out of steps may have up to 50 meV left. The size correction (after Kumagai and Oba) uses a static permittivity of 18 to 83 by axis.", "Only its likeliest places were calculated, so a lower one may have been missed. Only the nearest neighbours are listed, so longer bonds may be left out.", "A shallow level's depth isn't the hybrid's own, since the model takes its mass and permittivity from the study in r²SCAN.", "The remaining notes are on the crystal's structure and ground state.", "The ground state's two gaps alone don't show whether spin–orbit coupling has inverted the bands.", "Without spin–orbit coupling, the gap in r²SCAN+rVV10 of a compound of Pb, Bi or Po can be far wider than the real one, as it is in PbTe and Bi₂Te₃.", "With spin–orbit coupling a gap in r²SCAN+rVV10 is usually too narrow, unless the bands are inverted, so it needn't be nearer the real one than the gap without."], "caution": "Some of these results are doubtful; see the notes after them.", "values": {"host_band_gap_eV": 0.71, "stable_charges": [1, 0], "transition_levels": [{"charges": "+1/0", "above_valence_band_eV": 0.71, "below_conduction_band_eV": 0.0, "kind": "shallow donor"}]}, "structure": {"cell": {"a": 4.303, "c": 30.935}, "sites": [["Bi", "6c", 0, 0, 0.3931], ["Te", "6c", 0, 0, 0.2168], ["Se", "3a", 0, 0, 0]], "relaxed_in": "r²SCAN+rVV10", "starting_structure": "a calculated one from the Materials Project"}, "ground_state": {"method": "r²SCAN+rVV10", "program": "our DFT code", "energy_above_hull_meV_per_atom": 0, "magnetic_order": "none"}, "notes_on_the_results": {"notes": ["VASP then ran HSE06 on three of the defect's structures and on the perfect cell, with the atoms held. Those are the states that were stable in r²SCAN or might become so, and the hybrid hasn't tested any other charge. The valence-band top is the perfect cell's highest level, moved by r²SCAN's step from its k-point to the true top, and the gap of 0.7 eV is HSE06's by our DFT code. These values leave out spin–orbit coupling, which narrows the ground state's gap by 0.31 eV.", "As the Fermi level rises through the gap, the defect's charge goes from +1 to 0. (+1/0) is shallow: no deeper state of its electron was found, and a hydrogen-like model with a calculated band mass of 0.14 free-electron masses binds it by under 0.01 eV. No negative state was found to be stable in the gap (though the crossing (+1/−1) lies only 0.23 eV inside the conduction band).", "Counting from the valence-band top, the study from r²SCAN+rVV10's energies, in the same gap, has (+1/0) shallow, under 0.01 eV from the conduction-band bottom by a hydrogen-like model.", "At a charge of +1, it has 1 Te at 1.76 Å.", "In HSE06 some of the charge is in a band at a charge of 0, so that state is left out.", "These further numbers aren't settled. A state at a charge of 0 isn't counted, since some of the charge is in a band. If it is counted, then by HSE06's own states, at +1, 0 and −1, (+1/0) lies 0.31 eV inside the conduction band. The energy of so spread an electron depends on the cell. At its one k-point, the perfect crystal's lowest empty level lies 0.48 eV above the conduction-band bottom, and the electron gains up to 0.08 eV by exchange with itself."]}, "run_times": {"this_property": ["Our DFT code, r²SCAN single point, 2 runs (5 atoms): 3 s (64 k-points) and 4 s (338 k-points) on 4 vCPUs (AMD EPYC).", "Our DFT code, r²SCAN single point with band energies, 3 runs (5 atoms): from 6 s (147 k-points, bands at 3 k-points) to 7 s (147 k-points, bands at 88 k-points) on 4 vCPUs (AMD EPYC), summing to 19 s.", "Our DFT code, HSE06 single point with band energies (5 atoms, 100 k-points, bands at 4 k-points): 6.5 min on 16 vCPUs (AMD EPYC).", "Our DFT code, r²SCAN DFPT Γ-point phonons, permittivity and Born charges with their ground state (5 atoms, 338 k-points, further k-points of its own for the field's response): 79 s on 16 vCPUs (AMD EPYC).", "pydefect, finite-size charge corrections, 14 runs: 2 to 4 s each on 4 vCPUs, summing to 35 s.", "Its runs, timed or not, include those on the perfect crystal, and the semilocal search for the defect's structures."]}}